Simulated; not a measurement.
{"material": "OsAl", "structure_type": "CsCl type", "space_group": "Pm-3m (221)", "method": "Plane-wave PAW DFT, on a perfect, fully ordered crystal. r²SCAN, PBEsol and RPBE each relaxed it at 0 K within its space group, and searched its primitive cell for a lower electronic or magnetic state. Each keeps its own lattice. The main method is r²SCAN, whose lattice and moments any further method takes, with no such search. Spin–orbit coupling is left out unless it's named. Each film or square line is a flawless single crystal at 295 K, with the bulk's bands, and with walls that are assumed to scatter every electron diffusely. Grain boundaries, liners, surface states and confinement are left out, so the narrowest widths only show that model's limit. It's solved in the relaxation-time approximation, in which each state takes the transport time of the nearest patch of the Fermi surface in the bulk's full Boltzmann solution for scattering by phonons. A mean is over 192 evenly spread orientations, as for long grains in series.", "lab_check": "This model passed its lab check on elemental metals' films. With diffuse faces the main method differed from 16 measured rises in resistivity of thin single-crystal films, of 6 elemental metals and nearly all from one laboratory, by 39% on average (12 too low), where our limit for passing is 50%, and gave about half of the one magnet's. It differed from 12 less certain values by a factor of 1.5 on average. An earlier study of this model missed a stricter limit on more films. Lines are unchecked. No compound has a firm check.", "conventional_cell_by_method": {"r²SCAN": {"a_A": 2.9976}, "PBEsol": {"a_A": 2.9927}, "RPBE": {"a_A": 3.0334}}, "primitive_cell_in_r²SCAN": {"vectors_A": [[2.9976, 0.0, 0.0], [0.0, 2.9976, 0.0], [0.0, 0.0, 2.9976]], "fractional_sites": [["Al", 0.0, 0.0, 0.0], ["Os", 0.5, 0.5, 0.5]]}, "largest_difference_from_a_fuller_solution_on_the_Cartesian_axes_at_5_to_20_nm_percent": {"r²SCAN": 0.6, "PBEsol": 0.8, "RPBE": 0.6, "r²SCAN with spin–orbit coupling": 0.7}, "widths_nm": [2, 3, 4, 5, 7, 10, 15, 20, 30, 50], "mean_resistivity_uohm_cm": {"r²SCAN": {"bulk": 6.45, "film": [19.4, 15.5, 13.4, 12.1, 10.5, 9.27, 8.28, 7.79, 7.31, 6.94], "line": [34.9, 25.5, 20.7, 17.8, 14.5, 12.0, 10.1, 9.09, 8.15, 7.43]}, "PBEsol": {"bulk": 6.17, "film": [19.0, 15.1, 13.0, 11.7, 10.2, 8.95, 7.98, 7.5, 7.02, 6.66], "line": [34.3, 25.0, 20.3, 17.4, 14.1, 11.7, 9.74, 8.78, 7.85, 7.14]}, "RPBE": {"bulk": 6.98, "film": [20.3, 16.3, 14.1, 12.7, 11.1, 9.84, 8.83, 8.33, 7.85, 7.48], "line": [36.0, 26.4, 21.5, 18.6, 15.2, 12.6, 10.6, 9.65, 8.7, 7.97]}, "r²SCAN with spin–orbit coupling": {"bulk": 7.75, "film": [21.4, 17.2, 15.0, 13.6, 12.0, 10.7, 9.67, 9.15, 8.65, 8.27], "line": [37.7, 27.8, 22.8, 19.8, 16.3, 13.6, 11.5, 10.5, 9.54, 8.79]}}, "least_and_most_of_the_orientations_tried_in_r²SCAN_uohm_cm": {"film": {"5 nm": [9.88, 13.9], "10 nm": [8.19, 10.2], "20 nm": [7.3, 8.26]}, "line": {"5 nm": [13.8, 19.9], "10 nm": [10.1, 12.9], "20 nm": [8.17, 9.5]}}, "by_top_face_in_r²SCAN_uohm_cm": {"(001), with the current along [100]": {"film": {"5 nm": 9.88, "10 nm": 8.19, "20 nm": 7.3}, "line": {"5 nm": 13.8, "10 nm": 10.1, "20 nm": 8.17}}, "(001), with the current at right angles to [100]": {"film": {"5 nm": 9.88, "10 nm": 8.19, "20 nm": 7.3}, "line": {"5 nm": 13.8, "10 nm": 10.1, "20 nm": 8.17}}, "(110), with the current along [001]": {"film": {"5 nm": 10.4, "10 nm": 8.41, "20 nm": 7.38}, "line": {"5 nm": 13.9, "10 nm": 10.1, "20 nm": 8.24}}, "(110), with the current at right angles to [001]": {"film": {"5 nm": 13.9, "10 nm": 10.2, "20 nm": 8.26}, "line": {"5 nm": 17.7, "10 nm": 12.1, "20 nm": 9.13}}, "(111), with the current along [10-1]": {"film": {"5 nm": 12.8, "10 nm": 9.71, "20 nm": 8.01}, "line": {"5 nm": 17.7, "10 nm": 12.1, "20 nm": 9.19}}, "(111), with the current at right angles to [10-1]": {"film": {"5 nm": 12.8, "10 nm": 9.71, "20 nm": 8.01}, "line": {"5 nm": 18.5, "10 nm": 12.3, "20 nm": 9.2}}}, "mean_resistivity_of_a_10_nm_line": {"range_across_methods_as_percent_of_their_mean": 16.0, "over_copper's_in_the_same_functional": {"r²SCAN": 1.48, "PBEsol": 1.45, "RPBE": 1.45, "r²SCAN with spin–orbit coupling": 1.68}}, "mean_resistivity_of_a_5_nm_line": {"range_across_methods_as_percent_of_their_mean": 13.0, "over_copper's_in_the_same_functional": {"r²SCAN": 1.23, "PBEsol": 1.21, "RPBE": 1.2, "r²SCAN with spin–orbit coupling": 1.36}}, "run_times": ["r²SCAN relaxation of the crystal, with a search for lower electronic states, in the DFT code (2 atoms): 17 s on 16 vCPUs (AMD EPYC).", "PBEsol relaxation of the crystal, with a search for lower electronic states, in the DFT code (2 atoms): 12 s on 32 vCPUs (AMD EPYC).", "RPBE relaxation of the crystal, with a search for lower electronic states, in the DFT code (2 atoms): 13 s on 32 vCPUs (AMD EPYC).", "r²SCAN phonons and phonon-limited resistivity, in the DFT code (2 atoms): 138 s on 32 vCPUs (AMD EPYC).", "PBEsol phonons and phonon-limited resistivity, in the DFT code (2 atoms): 99 s on 32 vCPUs (Intel Xeon).", "RPBE phonons and phonon-limited resistivity, in the DFT code (2 atoms): 107 s on 32 vCPUs (AMD EPYC).", "r²SCAN with spin–orbit coupling phonons and phonon-limited resistivity, in the DFT code (2 atoms): 402 s on 32 vCPUs (Intel Xeon)."]}